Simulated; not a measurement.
{"formula": "Au5Zn2Ga2", "space_group": "C2/m", "property": "orbital make-up of the electronic states", "method": {"name": "r²SCAN, with Löwdin's projections of the states", "program": "our DFT code", "known_error": "In our tests on 61 crystals, our DFT code and VASP agreed within 0.05 eV on a centre and 1 point on a share nine times in ten, but another choice of orbitals often changes a share by 10 to 60% of itself, and typically moves a centre by 0.1 eV, or by 0.3 for an early metal's d and 0.7 for a metal's p."}, "notes": ["Our DFT code projects the states on free atoms' orbitals, made orthogonal by Löwdin's method, and our own script averages over energy, so counts and shares are approximate.", "A shell's centre is the mean energy of the middle 80% of its filled states, over all its element's atoms, and its marks are the means around their 10% and 90% points. Its count includes its share of the bonds, so a formally empty shell has one too.", "In our tests against measurement (in arXiv:1505.05245 and arXiv:2007.11150), r²SCAN put the d states of Zn and Cd 1.6 to 3.2 eV too high.", "Energies are from the Fermi level, and states are counted down to −12 eV, or −17 for Zn 3d, Ga 4s and Ga 4p. A shell may have gaps between its marks, so its centre is a mean and needn't be a level. Weight in a distant band can pull a mark far out, and the centre too.", "Densities of states are of both spins, and are converged to about 5%, except beside narrow peaks and in dips. Those at the Fermi level are averaged over about 0.1 eV, so beside a steep edge they take in its tail.", "These states are calculated without spin–orbit coupling, which would split Au 5d."], "caution": "Some of these results are doubtful; see the notes after them.", "structure": {"cell": {"a": 13.57, "b": 3.555, "c": 6.77, "beta": 92.51}, "sites": [["Au", "2a", 0, 0, 0], ["Au", "4i", 0.1706, 0, 0.7813], ["Au", "4i", 0.3444, 0, 0.5647], ["Zn", "4i", 0.4766, 0, 0.2966], ["Ga", "4i", 0.1796, 0, 0.1647]], "relaxed_in": "r²SCAN", "starting_structure": "a calculated one from the Alexandria database"}, "values": {"filled_shells": {"Au 5d": {"electrons_per_atom": 9.7, "centre_eV": -4.98, "lower_mark_eV": -6.8, "upper_mark_eV": -3.5}, "Zn 3d": {"electrons_per_atom": 10.0, "centre_eV": -7.55, "lower_mark_eV": -7.8, "upper_mark_eV": -6.4}, "Ga 4s": {"electrons_per_atom": 1.4, "centre_eV": -6.48, "lower_mark_eV": -9.5, "upper_mark_eV": -1.3}, "Ga 4p": {"electrons_per_atom": 2.3, "centre_eV": -4.02, "lower_mark_eV": -7.8, "upper_mark_eV": -0.6}}, "states_at_the_fermi_level_per_eV_per_atom": 0.29, "mean_states_per_eV_per_atom_in_ranges_from_the_fermi_level": {"−1.5 to 0 eV": 0.28, "−0.3 to 0 eV": 0.27, "0 to 0.3 eV": 0.32, "0 to 1.5 eV": 0.28}, "shares_at_the_fermi_level_percent": {"Ga 4p": 32, "Au 5d": 14, "Ga 4s": 8, "the rest": 46}, "states_at_the_fermi_level_per_eV_per_atom_of_its_element": {"Au 5d": 0.072, "Zn 3d": 0.005, "Ga 4s": 0.1, "Ga 4p": 0.41}}, "ground_state": {"method": "r²SCAN", "program": "our DFT code", "energy_above_hull_meV_per_atom": 25, "magnetic_order": "none"}, "notes_on_the_results": {"notes": ["Within 1.5 eV of the Fermi level the density of states, per eV and atom and averaged over about 0.1 eV, is highest (0.32) at +0.20 eV. Within 1.5 eV of the Fermi level it is lowest (0.24) at +1.20 eV.", "The rest of the states lies in shells that aren't named, such as most elements' outer s, or in no orbital, as between the atoms. At the Fermi level it is so large that the named shells are a poor description. Most metals' empty p shells aren't projected on, so their neighbours' counts and shares take in part of that weight.", "The remaining notes are on the crystal's structure and ground state.", "The crystal's relaxation moved far from the starting structure."]}, "run_times": {"this_property": ["Our DFT code, r²SCAN single point with density of states (9 atoms, 600 k-points, 3,610-point k-mesh for the density of states): 74 s on 16 vCPUs (AMD EPYC)."]}}